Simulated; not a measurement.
{"formula": "Am4OBr6", "space_group": "P6_3mc", "property": "magnetic ground state among collinear orders", "method": {"name": "r²SCAN+rVV10", "program": "dft", "known_error": "On compounds of Ce, Yb and the actinides in our tests, it told rightly whether a magnet has a net moment or is an antiferromagnet in 29 of 41, and gave moments to 30 of 43 that have no magnetic order."}, "notes": ["The moments are spins alone, and a site's is that within a sphere whose radius is about 0.4 of its atom's shortest bond.", "A label such as Am1 counts that element's sites, in the structure's order.", "The values with spin–orbit coupling rest on a further run, with no atom moved and the spins started along c. All the others leave it out.", "Nearly all the compounds of Am from which the hull is built are copies of like elements' compounds, so a missing competing phase is likelier than usual.", "A partly filled 5f shell has several states in r²SCAN, and a calculation can end in one that is up to 0.1 eV per atom above the lowest, with another gap and another ranking of the magnetic orders. In our tests against measurement, r²SCAN bound trivalent americium too weakly, by about 0.8 eV for each Am atom, and tetravalent by 0.4. So it can make americium divalent where it really isn't.", "The moments on americium are the spins alone, without the orbital moment. In trivalent americium, the usual kind, the orbital moment cancels the spin, so americium may really have no moment.", "r²SCAN puts the filled 5f levels of americium too high and the empty ones too low, so the real gap may be much wider than r²SCAN's, as it was by 1.5 to 2 eV in our tests of three dioxides.", "The ground state's two gaps alone don't show whether spin–orbit coupling has inverted the bands.", "With spin–orbit coupling a gap in r²SCAN+rVV10 is usually too narrow, unless the bands are inverted, so it needn't be nearer the real one than the gap without."], "caution": "Some of these results are doubtful; see the notes after them.", "structure": {"cell": {"a": 9.743, "c": 7.381}, "sites": [["Am", "2b", "1/3", "2/3", 0], ["Am", "6c", 0.2001, 0.7999, 0.4177], ["O", "2b", "1/3", "2/3", 0.3169], ["Br", "6c", 0.1387, 0.8613, 0.028], ["Br", "6c", 0.4676, 0.5324, 0.7114]], "relaxed_in": "r²SCAN+rVV10", "starting_structure": "a guess, made by putting other elements into another crystal's structure, with its cell estimated from like compounds, by learned potentials and a fit to DFT's volumes"}, "values": {"magnetic_order": "ferromagnetic", "kind_of_order_is_decided_in_this_method": true, "net_moment_μB_per_formula_unit": 28.0, "magnetisation_T": 1.08, "site_moments_μB": {"Am1": 6.06, "Am2": 6.1, "O": -0.08}, "with_spin_orbit": {"sizes_of_spin_moments_μB": {"Am": 5.91}, "net_spin_moment_μB_per_formula_unit": 27.46}, "without_it_on_the_same_k_points": {"sizes_of_spin_moments_μB": {"Am": 6.09}, "net_spin_moment_μB_per_formula_unit": 28.0}, "list_of_orders": [{"order": "parallel spins", "energy_meV_per_magnetic_atom": 0}, {"order": "spins opposed in none of the Am1–Am2 pairs at 3.82 Å, all at 4.85 Å, half at 4.94 Å, 2/3 of the Am2–Am2 pairs at 5.85 Å, half at 6.34 Å and half of the Am1–Am1 pairs at 6.73 Å", "energy_meV_per_magnetic_atom": 5.4}, {"order": "spins opposed in none of the Am1–Am2 pairs at 3.82 Å, none at 4.85 Å, all at 4.94 Å, none of the Am2–Am2 pairs at 5.85 Å, all at 6.34 Å and all of the Am1–Am1 pairs at 6.73 Å", "energy_meV_per_magnetic_atom": 7.0}]}, "ground_state": {"method": "r²SCAN+rVV10", "program": "dft", "energy_above_hull_meV_per_atom": 0}, "notes_on_the_results": {"notes": ["By their coarse meshes of k-points, the list's energies can be several meV off.", "The pairs that Br bridges at over 140° are Am–Br–Am at 5.85 to 6.73 Å (141 to 162°).", "This is the lowest state found from nine collinear starts. The list's distances and energies, per Am, are from rougher runs with fewer k-points, on the structure relaxed from parallel spins. With the full k-points, and relaxed only where that promised a gain, the best other state lies 5.4 meV per Am higher. The gap depends on the magnetic order: on the k-points of the final runs in r²SCAN+rVV10, an order with opposed spins at +5.4 meV per Am has a gap about 0.3 eV wider than the given order's. The list leaves out further states, from +10.8 up."]}}